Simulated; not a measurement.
{"formula": "C6H8AgN3O2", "space_group": "P2_1", "property": "band gap", "method": {"name": "HSE06, without phonons or spin–orbit coupling, but for the values that name the coupling", "program": "dft"}, "structure": {"cell": {"a": 5.697, "b": 7.334, "c": 9.015, "beta": 104.24}, "sites": [["Ag", "2a", -0.009, 0.0005, 0.2884], ["C", "2a", 0.1663, 0.4404, 0.4079], ["C", "2a", 0.4421, 0.3498, 0.6074], ["C", "2a", 0.4075, 0.9657, 0.119], ["C", "2a", 0.4376, 0.906, 0.9613], ["C", "2a", 0.4614, 0.8011, 0.2286], ["C", "2a", 0.5347, 0.3298, 0.4814], ["O", "2a", 0.2519, 0.8697, 0.8593], ["O", "2a", 0.346, 0.395, 0.0518], ["N", "2a", 0.1635, 0.0396, 0.108], ["N", "2a", 0.211, 0.4205, 0.5586], ["N", "2a", 0.3583, 0.387, 0.3577], ["H", "2a", -0.0015, 0.4862, 0.3331], ["H", "2a", 0.0474, 0.9768, 0.0178], ["H", "2a", 0.1661, 0.1741, 0.0793], ["H", "2a", 0.3672, 0.387, 0.2433], ["H", "2a", 0.2967, 0.7196, 0.213], ["H", "2a", 0.2957, 0.7761, 0.5318], ["H", "2a", 0.4032, 0.215, 0.805], ["H", "2a", 0.4606, 0.5737, 0.839]], "relaxed_in": "r²SCAN+rVV10", "starting_structure": "a measured one from the Crystallography Open Database"}, "values": {"band_gap_eV": 5.27, "gap_type": "direct", "valence_top_at": "Γ", "conduction_bottom_at": "Γ", "least_direct_gap_eV": 5.27, "band_gap_with_spin_orbit_eV": 5.25}, "ground_state": {"method": "r²SCAN+rVV10", "program": "dft", "energy_above_hull_meV_per_atom": 181, "band_gap_eV": 4.2, "magnetic_order": "none"}, "notes_on_the_results": {"notes": ["The gap with spin–orbit coupling is HSE06's, less the 0.02 eV that the coupling takes from the gap in r²SCAN on this structure.", "The remaining notes are on the crystal's structure and ground state.", "Its volume ends 5% smaller than in the measured structure from which it began. The calculation leaves out thermal and zero-point expansion."], "on_the_method": {"known_error": "In our tests on crystals other than halides to which it gave 4 to 6 eV, HSE06 missed 14 measured band gaps by 0.4 eV on average, nearly always too narrow, and 28 edges of absorption by as much, either way."}}, "run_times": {"this_property": ["HSE06 single point with band energies (40 atoms, 16 k-points, bands at 4 k-points): 42 s on 16 vCPUs (AMD EPYC).", "r²SCAN single point (40 atoms, 30 k-points): 13 s on 4 vCPUs (AMD EPYC).", "r²SCAN single point (40 atoms, 120 k-points): 19 s on 16 vCPUs (AMD EPYC).", "r²SCAN single point with band energies, 3 runs (40 atoms, 30 k-points): from 10 s (bands at 8 k-points) to 27 s (bands at 76 k-points) on 16 vCPUs (AMD EPYC), summing to 48 s.", "r²SCAN+SOC single point with band energies (40 atoms, 30 k-points, with a search for the band edges over many further k-points): 1.9 min on 16 vCPUs (AMD EPYC).", "Together these used 60 vCPU-minutes.", "Of these, the runs added for a study of the band edges with spin–orbit coupling (methods run: r²SCAN, r²SCAN+SOC) used 48 vCPU-minutes.", "A calculation may also rest on runs that weren't added for it."]}}